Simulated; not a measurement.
{"formula": "Gd2H4Se", "space_group": "R-3m", "property": "refractive index and optical absorption", "method": {"name": "r²SCAN by independent particles, moved to HSE06's gap, without excitons, local fields, phonons or spin–orbit coupling", "program": "dft", "known_error": "We have no test on magnets, and in our tests on 54 other crystals with direct gaps over 1.2 eV, it missed the refractive index measured below the gap by 3% on average."}, "notes": ["In a magnet one shift for all transitions is crude, and those within an ion's own shell, which colour many such crystals, are missing. r²SCAN misplaces the f levels of Gd, so the transitions from or to them are unreliable.", "The onsets share the error of HSE06's gap. In our tests on 150 semiconductors to which it gave 1 to 4 eV, HSE06 missed the measured gap by 0.3 eV on average, and was up to about 1 eV too narrow in ionic ones.", "The remaining notes are on the crystal's structure and ground state.", "The gap in r²SCAN is typically 20 to 30% too narrow, by our tests.", "r²SCAN can choose the wrong magnetic order, or give one to a crystal that really has none."], "caution": "Some of these results are doubtful; see the notes after them.", "structure": {"cell": {"a": 3.814, "c": 21.715}, "sites": [["Gd", "6c", 0, 0, 0.2415], ["H", "6c", 0, 0, 0.1373], ["H", "6c", 0, 0, 0.434], ["Se", "3a", 0, 0, 0]], "relaxed_in": "r²SCAN", "starting_structure": "a guess, made by putting other elements into another crystal's structure, and relaxing or resizing it with learned potentials"}, "values": {"refractive_index_at_long_wavelengths": 2.63, "electronic_permittivity": 6.9, "refractive_index_at_589_nm": 2.85, "refractive_index_at_589_nm_by_polarisation": {"across c": 2.91, "along c": 2.74}, "birefringence_at_long_wavelengths": 0.092, "birefringence_at_589_nm": 0.173, "abbe_number": null, "onset_of_direct_absorption_at_1_per_μm_eV": 2.56, "onset_above_band_gap_eV": 0.45, "onset_of_direct_absorption_at_10_per_μm_eV": 2.88, "direct_absorption_at_589_nm_per_μm": 0, "efficiency_of_an_ideal_solar_cell_0.5_μm_thick_by_direct_absorption_percent": 9.6}, "ground_state": {"method": "r²SCAN", "program": "dft", "energy_above_hull_meV_per_atom": 0, "magnetic_order": "antiferromagnetic"}, "notes_on_the_results": {"notes": ["Every transition is moved up by 0.48 eV, which makes the least direct gap 2.40 eV, as in HSE06. The band gap in HSE06 is 2.11 eV, and without phonons nothing is absorbed between the two.", "The transition across r²SCAN's least direct gap is weak: its Kane energy 2|p|²/m is 0.21 eV, as a mean over polarisations (0.01 across c and 0.61 along c). The first transition at that point whose mean Kane energy is 1 eV or more lies 0.19 eV higher.", "Some polarisation reaches 1 per μm at 2.55 eV, and at 2.64 eV all of them do, a spread of 0.09 eV. By axis, it is first reached at 2.56 eV across c and 2.63 eV along c.", "Up to 9 eV, the mean ε₂, smoothed by 0.1 eV, has peaks of 9.4 at 4.7 eV, 9.6 at 5.7 eV and 9.6 at 6.5 eV.", "The mean index rises by 0.3644 from 656 to 486 nm, for an Abbe number of 5.1, which doesn't count, since the crystal absorbs at or near those wavelengths.", "Sunlight (AM1.5G) offers 12.2 mA/cm² above the band gap of 2.11 eV, of which a film 500 nm thick on a mirror, with no reflection at its front, absorbs 5.8 by direct transitions. With only the radiative loss of a perfect absorber with that gap, a film's efficiency would be 9.6%.", "The order of its spins splits polarisations that the given structure makes alike, so the spread of the onsets is unsure, and the birefringence may owe something to that order."]}, "run_times": {"this_property": ["HSE06 single point with band energies (14 atoms, 48 k-points, bands at 6 k-points, spin-polarised): 49 s on 16 vCPUs (AMD EPYC).", "PBEsol+U single point (14 atoms, 18 k-points, spin-polarised): 8 s on 4 vCPUs (AMD EPYC).", "HSE06 single point (14 atoms, 48 k-points, spin-polarised): 32 s on 16 vCPUs (AMD EPYC).", "r²SCAN single point with independent-particle optics (14 atoms, 200 k-points, 145 bands, k·p interpolation between the k-points, spin-polarised): 59 s on 16 vCPUs (AMD EPYC).", "r²SCAN single point with independent-particle optics (14 atoms, 200 k-points, 1 k-point for the optics, 69 empty bands, spin-polarised): 43 s on 16 vCPUs (AMD EPYC).", "Together these used 49 vCPU-minutes."]}}